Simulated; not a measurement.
{"formula": "CsRb14Tl27", "space_group": "P-62m", "property": "electric field gradients and quadrupole couplings", "method": {"name": "r²SCAN", "program": "dft", "known_error": "In our tests on 74 crystals, 83 quadrupole couplings of various elements lay typically 10% from the measured ones, and within 25% four times in five, though small ones can be far off."}, "notes": ["The gradients are for atoms at rest. Vzz is the tensor's principal value of largest size. A coupling is the size of eQVzz/h, for the isotope's tabulated quadrupole moment Q (Stone, IAEA, INDC(NDS)-0833, 2021). A site's number counts its element's sites in the structure's order.", "Spin–orbit coupling is left out, which can move the gradients at and beside Tl. In our tests it moved some heavy elements' by next to nothing, and Bi's in Bi₂Se₃ by over half.", "We haven't compared a gradient at Tl1, Tl2, Tl3 and Tl4 with measurement, so the known error doesn't cover it."], "values": {"sites": {"Cs": {"Vzz_1e21_V_per_m2": 11.2, "asymmetry": 0.0, "isotope": "133Cs", "quadrupole_coupling_size_MHz": 0.932, "highest_NQR_line_MHz": 0.2}, "Rb1": {"Vzz_1e21_V_per_m2": 4.7, "asymmetry": 0.0, "Vzz_axis": "along c", "isotope": "87Rb", "quadrupole_coupling_size_MHz": 15.2, "highest_NQR_line_MHz": 7.58}, "Rb2": {"Vzz_1e21_V_per_m2": 3.91, "asymmetry": 0.56, "Vzz_axis": "at 73° to its shortest bond (to Tl)", "isotope": "87Rb", "quadrupole_coupling_size_MHz": 12.6, "highest_NQR_line_MHz": 6.64}, "Rb3": {"Vzz_1e21_V_per_m2": -2.88, "asymmetry": 0.7, "Vzz_axis": "towards a neighbouring Tl", "isotope": "87Rb", "quadrupole_coupling_size_MHz": 9.3, "highest_NQR_line_MHz": 5.02}, "Tl1": {"Vzz_1e21_V_per_m2": -1.34, "asymmetry": 0.0}, "Tl2": {"Vzz_1e21_V_per_m2": 22.6, "asymmetry": 0.56}, "Tl3": {"Vzz_1e21_V_per_m2": -5.76, "asymmetry": 0.0}, "Tl4": {"Vzz_1e21_V_per_m2": -19.5, "asymmetry": 0.18}, "Tl5": {"Vzz_1e21_V_per_m2": null}, "Tl6": {"Vzz_1e21_V_per_m2": null}}}, "structure": {"cell": {"a": 10.451, "c": 17.793}, "sites": [["Cs", "1a", 0, 0, 0], ["Rb", "2d", "1/3", "2/3", 0.5], ["Rb", "6i", 0.2744, 0, 0.1856], ["Rb", "6i", 0.6131, 0, 0.3142], ["Tl", "2e", 0, 0, 0.3507], ["Tl", "3g", 0.7858, 0, 0.5], ["Tl", "4h", "1/3", "2/3", 0.1549], ["Tl", "6i", 0.2818, 0, 0.4088], ["Tl", "6i", 0.6216, 0, 0.1004], ["Tl", "6j", 0.1729, 0.4649, 0]], "relaxed_in": "r²SCAN", "starting_structure": "a calculated one from the Materials Project"}, "ground_state": {"method": "r²SCAN", "program": "dft", "energy_above_hull_meV_per_atom": 0, "magnetic_order": "none"}, "notes_on_the_results": {"notes": ["In 10²¹ V/m², Vzz comes out as +4.69 (asymmetry 0.09) at Tl5 and +5.41 (asymmetry 0.64) at Tl6. That isn't given as a value, since it changes much with the k-points.", "At Cs, Tl1, Tl2, Tl3 and Tl4, a coarser mesh of k-points may change the gradient by up to a quarter, or by 0.04 × 10²¹ V/m² where it is small."]}, "run_times": {"this_property": ["r²SCAN single point with electric field gradients, 2 runs (42 atoms): 41 s (48 k-points) and 69 s (75 k-points) on 16 vCPUs."]}}